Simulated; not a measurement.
{"formula": "BiRh2O5", "space_group": "Cmcm", "property": "relaxed structure and formation energy", "method": {"name": "r²SCAN", "program": "dft", "known_error": "On oxides and halides in our tests, it missed measured formation enthalpies by 0.07 eV per atom and volumes by 1% on average. Its competing phases and elements may have used any of our builds. Put on one zero, their energies agreed within 0.13 meV per atom in nine of ten, but about one magnetic run in fifty ended in another state."}, "notes": ["A learned potential took the relaxation's first steps, and DFT finished it. No distortion of lower symmetry was looked for, except any that an order of spins or orbitals brings, so the crystal may be unstable against one.", "The values with spin–orbit coupling rest on a further run, with no atom moved. All the others leave it out. In our tests on four compounds of Pb, formation energies lay 0.12 eV per atom below measured enthalpies on average without the coupling, and 0.03 below with it.", "The hull is built from a list of measured and predicted phases of these elements, in the same method. Most of those were relaxed by a learned potential and then loosely by DFT, which in a few left the potential's cell as it was.", "In our tests the cohesive energies of 22 transition metals missed by 0.4 eV per atom on average, and a compound carries its elements' errors in proportion.", "Without spin–orbit coupling, which lowers free atoms of Tl, Pb, Bi and Po, the cohesive energy is too high.", "The states at the Fermi level are averaged over about 0.1 eV.", "A label such as O1 counts that element's sites, in the structure's order.", "The formation energy is relative to rhombohedral Bi, fcc Rh and O₂ molecules."], "values": {"formation_energy_eV_per_atom": -0.997, "energy_above_hull_meV_per_atom": 70, "cohesive_energy_eV_per_atom": 4.42, "band_gap_eV": 0.0, "states_at_fermi_level_per_eV_per_atom": 0.32, "unenhanced_sommerfeld_coefficient_mJ_per_K2_per_mol_of_atoms": 0.75, "density_g_per_cm3": 8.48, "volume_Å3_per_atom": 12.12, "magnetic_order": "none", "formation_energy_with_spin_orbit_eV_per_atom": -0.947, "band_gap_with_spin_orbit_eV": 0.0, "states_at_fermi_level_with_spin_orbit_per_eV_per_atom": 0.31, "dimensions_of_bonding": 3, "is_polar": false, "nearest_neighbours_Å": {"Rh–O": 1.95, "Bi–O": 2.08}, "neighbours": {"Bi": "7 O (1 at 2.08, 4 at 2.37 and 2 at 2.84 Å) [2 more O at 3.22 Å]", "Rh": "6 O at 1.95 to 2.06 Å [RhO₆ octahedron, angles 79 to 99°]", "O1": "2 Rh at 2.06 Å and 1 Bi at 2.08 Å", "O2": "3 Rh (2 at 2.02 and 1 at 2.04 Å) and 1 Bi at 2.84 Å", "O3": "2 Rh at 1.95 and 2.04 Å (101° apart) and 2 Bi at 2.37 Å"}, "shortest_distances_of_other_pairs_Å": {"Rh–Rh": 3.08, "Bi–Rh": 3.45, "Bi–Bi": 3.97}, "lowest_mixture_of_other_formulas": [{"formula": "Bi12Rh12O41", "space_group": "Imm2", "share_of_atoms": 0.677, "formation_energy_eV_per_atom": -1.131, "structure_is_from": "the Materials Project"}, {"formula": "Rh2O3", "space_group": "Pbcn", "share_of_atoms": 0.26, "formation_energy_eV_per_atom": -0.894, "structure_is_from": "the Materials Project"}, {"formula": "RhO2", "space_group": "P4_2/mnm", "share_of_atoms": 0.062, "formation_energy_eV_per_atom": -0.956, "structure_is_from": "the Materials Project"}], "energy_above_that_mixture_meV_per_atom": 61}, "structure": {"cell": {"a": 3.975, "b": 9.991, "c": 9.764}, "sites": [["Bi", "4c", 0, 0.0681, 0.25], ["Rh", "8f", 0, 0.3555, 0.0549], ["O", "4c", 0, 0.2762, 0.25], ["O", "8f", 0, 0.1664, 0.5232], ["O", "8f", 0, 0.4505, 0.6196]], "relaxed_in": "r²SCAN", "before_relaxation": {"source": "a calculated one from the Alexandria database", "space_group": "Cmcm", "cell": {"a": 4.02, "b": 10.249, "c": 9.844}, "sites": [["Bi", "4c", 0, 0.0712, 0.25], ["Rh", "8f", 0, 0.3562, 0.0556], ["O", "4c", 0, 0.2784, 0.25], ["O", "8f", 0, 0.167, 0.5174], ["O", "8f", 0, 0.452, 0.6197]]}}, "notes_on_the_results": {"notes": ["Through its 7 O, Bi shares edges with 2 Bi and 6 Rh, and corners with 4 Rh. Through its 6 O, Rh shares edges with 3 Bi and 3 Rh, and corners with 2 Bi and 3 Rh (Rh–O–Rh 135 to 158°).", "The crystal lies 70 meV per atom above another structure of this formula, one built by analogy with a form of CeRh₂O₅, in space group Pnma. That structure has a formation energy of −1.067 eV per atom and 11.5 Å³ per atom, and is listed with 32 atoms in its primitive cell. On its own mesh of k-points, that structure's gap is zero in r²SCAN.", "No lower state came from starting with parallel or opposed spins."]}, "run_times": {"relaxation_and_ground_state": ["The learned potential PET-MAD, first guess at the structure, which DFT may not use (16 atoms): 10 s on 4 vCPUs (Intel Xeon).", "r²SCAN single point, 8 runs (16 atoms): from 12 s (120 k-points, light settings) to 36 s (120 k-points, spin-polarised, light settings) on 4 vCPUs (Intel Xeon), summing to 2.8 min.", "r²SCAN single point, 5 runs: from 5 s to 16 s (both of those: 32 atoms, 60 k-points, spin-polarised, light settings) on 16 vCPUs, summing to 46 s.", "r²SCAN relaxation (16 atoms, 192 k-points, 8 steps): 8 s on 16 vCPUs (AMD EPYC).", "r²SCAN single point with band energies (16 atoms, 240 k-points, bands at 242 k-points): 28 s on 16 vCPUs (Intel Xeon).", "r²SCAN single point with density of states (16 atoms, 108 k-points, 864-point k-mesh for the density of states): 16 s on 16 vCPUs (Intel Xeon).", "r²SCAN+SOC single point with density of states (16 atoms, 108 k-points, 864-point k-mesh for the density of states): 71 s on 16 vCPUs (Intel Xeon).", "Together these used 57 vCPU-minutes."]}}